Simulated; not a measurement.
{"formula": "NiCu8Zn3", "space_group": "Pm", "property": "plasma frequency and Fermi velocity", "method": {"name": "r²SCAN", "program": "The DFT code and BoltzTraP2 26.3.1", "known_error": "In our tests on 28 metals, its plasma frequencies missed the measured ones by 13% in the median and were mostly too high, most of all in the magnets Fe and FeSn, at 1.7 and 2.6 times the measured."}, "notes": ["BoltzTraP2 interpolated the bands from 16985 irreducible k-points. The sums over the Fermi surface are at 300 K, without spin–orbit coupling. The plasma frequency is Drude's, unscreened. All electrons are taken to have one mean free path λ, which isn't calculated. Correlations that make electrons heavier are left out."], "structure": {"cell": {"a": 7.136, "b": 2.584, "c": 7.693, "beta": 90.07}, "sites": [["Ni", "1a", 0, 0, 0], ["Cu", "1a", 0.0015, 0, 0.3377], ["Cu", "1a", 0.5001, 0, 0.0025], ["Cu", "1a", 0.5006, 0, 0.672], ["Cu", "1a", 0.9942, 0, 0.669], ["Cu", "1b", 0.243, 0.5, 0.1682], ["Cu", "1b", 0.2439, 0.5, 0.5059], ["Cu", "1b", 0.7495, 0.5, 0.503], ["Cu", "1b", 0.7511, 0.5, 0.8347], ["Zn", "1a", 0.4917, 0, 0.3391], ["Zn", "1b", 0.2434, 0.5, 0.8384], ["Zn", "1b", 0.7617, 0.5, 0.1629]], "relaxed_in": "r²SCAN", "starting_structure": "a calculated one from the Alexandria database"}, "values": {"plasma_frequency_eV": 6.92, "rms_fermi_velocity_1e5_m_per_s": 8.47, "resistivity_times_mean_free_path_1e-16_ohm_m2": 9.12, "lowest_plasma_frequency_eV": 6.45, "highest_plasma_frequency_eV": 7.36, "resistivity_times_mean_free_path_along_best_axis_1e-16_ohm_m2": 8.62, "resistivity_times_mean_free_path_along_worst_axis_1e-16_ohm_m2": 9.8}, "ground_state": {"method": "r²SCAN", "program": "dft", "energy_above_hull_meV_per_atom": 33, "magnetic_order": "none"}, "notes_on_the_results": {"notes": ["The plasma frequency is 7.36 eV at 16° from a, 6.93 at 16° from the normal to the ab plane and 6.45 along b, with a root mean square of 6.92. On their own k-mesh, these sums have 0.30 states per eV and atom at the Fermi level.", "The resistivity times λ is 8.62 × 10⁻¹⁶ Ω m² at 18° from a, 9.01 at 18° from the normal to the ab plane and 9.80 along b, with a harmonic mean of 9.12."]}, "run_times": {"this_property": ["r²SCAN single point with band energies, 46 runs (12 atoms, 330 k-points): from 19 s (bands at 147 k-points) to 2.7 min (bands at 772 k-points) on 16 vCPUs, summing to 43 min.", "BoltzTraP2, band interpolation and Boltzmann transport, 4 runs (12 atoms, 10 bands): from 16 s (147 irreducible k-points) to 66 s (2,826 irreducible k-points) on 4 vCPUs, summing to 2.0 min.", "BoltzTraP2, band interpolation and Boltzmann transport, 2 runs (12 atoms, 10 bands): 3.0 min (7,982 irreducible k-points) and 18 min (16,985 irreducible k-points) on 32 vCPUs.", "Together these used 23 vCPU-hours."]}}